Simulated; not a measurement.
{"formula": "C14H14Br2N4Pb", "space_group": "P2/c", "property": "spin–orbit splittings at the band edges", "method": {"name": "r²SCAN with spin–orbit coupling", "program": "dft", "known_error": "In our tests on 11 semiconductors with no atom heavier than tellurium, r²SCAN's split-off energies were typically 5% under the measured ones (in Carrier and Wei, arXiv:cond-mat/0403409), while its gaps are usually too narrow, and its spin splittings have had only one test against measurement (Sakano et al., arXiv:1205.3005)."}, "notes": ["The bands, and so the gap, were made self-consistent with spin–orbit coupling, with no atom moved.", "The crystal has an inversion, which with time reversal keeps every level twofold, so no band's spins are split.", "Coordinates of k are in the reciprocal axes of the conventional cell.", "The remaining notes are on the crystal's structure and ground state.", "Without spin–orbit coupling, the gap in r²SCAN+rVV10 of a halide of Tl or Pb is typically about 10% too narrow."], "values": {"r²SCAN_gap_without_the_coupling_eV": 2.18, "r²SCAN_gap_with_the_coupling_eV": 2.15, "valence_top_at": "near k = (0, 0.17, 0)", "conduction_bottom_at": "Γ", "valence_spin_splitting_meV": 0, "valence_spin_splitting_coefficient_α_eV_Å": 0, "conduction_spin_splitting_meV": 0, "conduction_spin_splitting_coefficient_α_eV_Å": 0}, "structure": {"cell": {"a": 15.198, "b": 4.114, "c": 16.477, "beta": 117.26}, "sites": [["Pb", "2e", 0, 0.1483, 0.25], ["C", "4g", 0.1302, 0.0537, 0.9847], ["C", "4g", 0.2045, 0.0971, 0.0731], ["C", "4g", 0.2341, 0.2295, 0.4441], ["C", "4g", 0.2982, 0.0321, 0.5978], ["C", "4g", 0.3124, 0.1982, 0.5304], ["C", "4g", 0.3584, 0.1725, 0.2616], ["C", "4g", 0.3786, -0.0055, 0.6914], ["N", "4g", 0.144, 0.1066, 0.421], ["N", "4g", 0.4634, 0.1143, 0.707], ["H", "4g", 0.0567, 0.1532, 0.9636], ["H", "4g", 0.1879, 0.2305, 0.1211], ["H", "4g", 0.2423, 0.3597, 0.3905], ["H", "4g", 0.294, 0.0633, 0.2641], ["H", "4g", 0.3839, 0.3024, 0.5465], ["H", "4g", 0.3403, 0.4286, 0.2444], ["H", "4g", 0.4227, -0.1572, 0.8283], ["Br", "4g", 0.1166, 0.3496, 0.7069]], "relaxed_in": "r²SCAN+rVV10", "starting_structure": "a measured one from the Crystallography Open Database"}, "ground_state": {"method": "r²SCAN+rVV10", "program": "dft", "energy_above_hull_meV_per_atom": 220, "magnetic_order": "none"}, "notes_on_the_results": {"notes": ["Without the coupling, neither edge is a threefold level that lies clear of the other bands, so no split-off energy is given."]}, "run_times": {"this_property": ["r²SCAN single point, 2 runs (70 atoms): 13 s (18 k-points) and 20 s (48 k-points) on 16 vCPUs (AMD EPYC).", "r²SCAN single point with band energies, 2 runs (70 atoms, 18 k-points): 27 s (bands at 38 k-points) and 34 s (bands at 43 k-points) on 16 vCPUs (AMD EPYC).", "r²SCAN+SOC single point with band energies (70 atoms, 18 k-points, with a search for the band edges over many further k-points): 37 s on 16 vCPUs (AMD EPYC).", "Together these used 35 vCPU-minutes."]}}